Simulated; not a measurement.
{"film": "amorphous In–Zn oxide (In:Zn = 1:5)", "defect": "one added H", "method": "Plane-wave PAW DFT in VASP 6.6.1, with the potentials In_d, Ga_d_GW, Zn, O and H, at 450 eV, in a periodic amorphous cell of about 72 metal atoms, made self-consistent at the one k-point (¼, ¼, ¼). Each run begins with a rough one in PBEsol, which in a charged cell gives a BRMIX warning, as it starts from neutral atoms. Every run is a single point at a structure that r²SCAN relaxed in our DFT code, in a cell that a learned potential had quenched. A defect's structure is a minimum from a search about one site. It needn't be the lowest there, nor its charge the stable one. The cell has one defect for about 100 O, and a uniform background cancels any charge. Its O are matched to the perfect film's by the least movement, which also names any vacant site, and a distance from the defect is from the nearest of that site and its H. r²SCAN and LAK are meta-GGAs, and HSE06 is a screened hybrid. A quadrupole coupling, as NMR sees it, is C_Q = eQV_zz/h, where V_zz is the largest principal value in size of the electric field gradient at the nucleus, with the atoms at rest and no spin. η is that tensor's asymmetry, from 0 to 1, and near 1 the sign of C_Q means little. Q is 2.85783 for ²H, −25.58 for ¹⁷O, 772 for ¹¹⁵In, 107 for ⁷¹Ga and 122 for ⁶⁷Zn, in mb (Pyykkö, Mol. Phys. 116, 1328, 2018), the last good to 8%. The cores are frozen, so their polarisation is left out. The atoms described are any H, any hydroxyl's O, the nearest metal to any H on metal and, where electrons are trapped, the nearby metal or pair of metals whose spheres gain most s electrons in r²SCAN. Beside an H, those must also match the metals that hold the electrons in our DFT code. If that leaves no O or no metal, the most changed one is added, which is that within 4 Å whose 1s level the defect moves most, up or down. In, Ga and Zn count as bonded to O within 2.65, 2.35 and 2.5 Å, and to H within 2.45, 2.2 and 2.25, and H to O within 1.3.", "film's_making": "The film is modelled by 6 cubic, periodic and stoichiometric cells of 150 atoms, with no surface and no hydrogen of their own. A learned potential cooled each from a melt, at 30 K/ps from 1,900 to 700 K, at no pressure. Most compositions were cooled more slowly, but those like this one then tend to crystallise. 2 more of this film's cells were dropped for beginning to crystallise. r²SCAN relaxed the cells to zero pressure, though a cube keeps a shear stress of about 1 GPa, and aged them: it put a vacancy (neutral, and +2) or a proton at each O, or a hydride beside each metal atom, relaxed, undid that and relaxed again, and kept any form that was over 0.04 eV lower with no O–O or metal–metal bond. A wider search can still find lower ones. A sputtered or ALD film isn't made so, and its structure may differ.", "known_errors": "Against PySCF's r²SCAN with all electrons in 11 small molecules, the gradients at In, Ga and Zn were on average 10 to 12% too small with the usual potentials, and 2 to 4% with semicore ones, which free the next s and p shells. With either they were about 4% too small at O, and 3% too large at H. In four cells of amorphous InGaZnO₄, semicore potentials raised In's by 10%, Ga's by 9% and Zn's by 4%. No value here is corrected for that. In five defects' cells with the usual potentials, a cutoff of 600 eV or four k-points moved an element's in r²SCAN by under 1% on average. No larger cell was tried, and no second code has repeated a film.", "lab_check": "Against seven measured couplings of Zn, Ga and O in crystalline oxides and hydroxides, r²SCAN's median miss was 20%, which misses our bar of 15%, LAK's 20% and HSE06's 18%. r²SCAN's were 20 to 26% too small at three Ga, 43% at the one Zn, and up to 17% too large at three O. With semicore potentials, which we tried afterwards, its median miss was 18%. We found none at In or H, or in a film.", "series": "Quadrupole couplings: added H atoms in amorphous In–Zn oxide (In:Zn = 1:5)", "cell": {"name": "cell 6, site 103", "atoms_with_no_defect": "In12 Zn60 O78", "side_Å": 12.22, "film's_density_g/cm³": 5.92}, "charge": "+1", "hydrogen_is": "a hydroxyl", "atoms_within_4_Å_of_the_defect_or_described_below,_by_their_numbers_in_this_cell,_xyz_in_Å": "H 150: 0.00 0.00 0.00; O 83: -0.55 -0.78 -0.21; O 121: 0.27 1.12 1.33; Zn 23: -1.13 -0.07 1.85; Zn 45: -0.85 -0.37 -2.18; Zn 12: 0.32 -2.37 0.48; O 102: -0.49 1.56 -1.90; O 103: 2.46 0.65 -0.88; Zn 61: -2.06 1.69 -0.64; In 11: 2.30 0.79 1.28; Zn 68: 1.33 2.19 -1.38; O 100: -2.55 0.99 1.16; Zn 62: -0.32 2.92 1.15; O 91: 2.18 -2.51 0.90; Zn 56: 2.31 -0.38 -2.62; O 116: 0.55 -1.01 -3.40; O 110: 0.06 -3.40 -1.18; O 108: 2.09 -0.54 3.02; O 126: -1.24 -1.26 3.31; O 140: 0.95 3.71 -0.12; O 97: -2.68 -0.69 -2.65; Zn 17: 0.64 -1.70 3.45; O 92: -1.14 -3.45 1.45", "about_this_form": ["The film doesn't go back once this defect is undone, so its changes include a lasting rearrangement."], "nuclei": [{"nucleus": "²H of atom 150", "is": "a hydroxyl's H", "neighbours_(and_how_many_O_each_metal_has)": "nearest O at 0.983 and 1.76 Å; its O has Zn at 1.94 Å (4 O), Zn at 2.03 Å (4 O), Zn at 2.26 Å (4 O)", "C_Q_MHz": {"r²SCAN": 0.233, "LAK": 0.232, "HSE06": 0.235}, "η": {"r²SCAN": 0.07, "LAK": 0.07, "HSE06": 0.06}}, {"nucleus": "¹⁷O of atom 83", "is": "a hydroxyl's O", "neighbours_(and_how_many_O_each_metal_has)": "Zn at 1.94 Å (4 O), Zn at 2.03 Å (4 O), Zn at 2.26 Å (4 O); H at 0.983 Å", "from_the_defect_Å": 0.98, "in_the_perfect_film": "Zn at 1.92 Å (4 O), Zn at 1.93 Å (4 O), Zn at 1.98 Å (4 O), Zn at 2.11 Å (5 O)", "moved_from_there_Å": 0.65, "in_the_perfect_film_in_r²SCAN": {"C_Q_MHz": 2.39, "η": 0.95}, "C_Q_MHz": {"r²SCAN": 4.59, "LAK": -4.61, "HSE06": 4.67}, "η": {"r²SCAN": 0.85, "LAK": 0.99, "HSE06": 0.83}}, {"nucleus": "⁶⁷Zn of atom 23", "is": "the most changed metal within 4 Å", "neighbours": "O at 1.89, 1.90, 1.91 and 2.26 Å; nearest metal Zn at 2.89 Å", "from_the_defect_Å": 2.17, "in_the_perfect_film": "O at 1.92, 1.93, 1.93 and 1.98 Å; nearest metal Zn at 2.83 Å", "moved_from_there_Å": 0.59, "in_the_perfect_film_in_r²SCAN": {"C_Q_MHz": -8.2, "η": 0.63}, "C_Q_MHz": {"r²SCAN": 37.4, "LAK": 38.3, "HSE06": 38.4}, "η": {"r²SCAN": 0.42, "LAK": 0.41, "HSE06": 0.45}}], "other_atoms_within_4_Å": {"columns": "the atom (and its neighbours), its distance from the defect in Å, C_Q in MHz in the perfect film in r²SCAN, the same here in r²SCAN, LAK and HSE06, and η here in r²SCAN", "rows": ["O 121 (InZn2) 1.76 4.55 3.84 3.50 4.05 0.42", "Zn 45 (4 O) 2.37 -7.8 16.0 16.4 16.6 0.68", "Zn 12 (4 O) 2.44 30.8 -14.4 -14.7 -15.3 0.73", "O 102 (Zn4) 2.50 -2.17 2.59 2.53 2.61 0.73", "O 103 (InZn3) 2.70 4.11 -3.11 -2.92 -3.27 0.33", "Zn 61 (4 O) 2.74 9.1 10.5 10.8 10.7 0.74", "In 11 (5 O) 2.74 -284 -224 -224 -237 0.19", "Zn 68 (4 O) 2.91 21.9 18.2 18.6 18.5 0.50", "O 100 (Zn4) 2.98 -1.98 -1.30 -1.24 1.32 0.97", "Zn 62 (4 O) 3.16 36.1 34.5 35.1 34.8 0.35", "O 91 (Zn4) 3.44 2.48 -2.88 -2.73 -2.98 0.67", "Zn 56 (4 O) 3.51 14.7 11.9 12.2 12.2 0.69", "O 116 (Zn4) 3.59 -2.23 2.81 2.63 2.92 0.71", "O 110 (InZn3) 3.60 -2.44 2.34 2.19 2.47 0.93", "O 108 (InZn3) 3.71 2.34 2.51 2.37 2.61 0.56", "O 126 (Zn4) 3.76 3.19 1.81 1.82 1.82 0.39", "O 140 (In2Zn2) 3.83 -2.14 -2.94 -2.85 -3.01 0.32", "O 97 (Zn4) 3.83 2.33 2.98 2.86 3.09 0.92", "Zn 17 (3 O) 3.90 50.9 51.6 52.6 52.1 0.03", "O 92 (Zn4) 3.91 -2.09 2.83 2.64 2.97 0.54"]}, "run_times": ["r²SCAN ground state, with core levels and field gradients, in VASP, 2 runs (150 to 151 atoms): 411 to 516 s each on 16 vCPUs (AMD EPYC).", "LAK ground state, with core levels and field gradients, in VASP (151 atoms): 496 s on 16 vCPUs (AMD EPYC).", "HSE06 ground state, with core levels and field gradients, in VASP (151 atoms): 1,952 s on 16 vCPUs (Intel Xeon)."]}